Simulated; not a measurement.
{"formula": "C17H13ClN4O", "space_group": "P-1", "property": "spin–orbit splittings at the band edges", "method": {"name": "r²SCAN with spin–orbit coupling", "program": "dft", "known_error": "In our tests on 11 semiconductors with no atom heavier than tellurium, r²SCAN's split-off energies were typically 5% under the measured ones (in Carrier and Wei, arXiv:cond-mat/0403409), while its gaps are usually too narrow, and its spin splittings have had only one test against measurement (Sakano et al., arXiv:1205.3005)."}, "notes": ["The bands, and so the gap, were made self-consistent with spin–orbit coupling, with no atom moved.", "The crystal has an inversion, which with time reversal keeps every level twofold, so no band's spins are split.", "Coordinates of k are in the reciprocal axes of the conventional cell.", "The remaining notes are on the crystal's structure and ground state.", "In a crystal of molecules, the gap in r²SCAN+rVV10 was typically 35 to 45% narrower than by G₀W₀ in our tests."], "values": {"r²SCAN_gap_without_the_coupling_eV": 2.1, "r²SCAN_gap_with_the_coupling_eV": 2.1, "valence_top_at": "zone-boundary point k = (0.5, 0, −0.5)", "conduction_bottom_at": "zone-boundary point k = (0, 0.5, 0)", "valence_spin_splitting_meV": 0, "valence_spin_splitting_coefficient_α_eV_Å": 0, "conduction_spin_splitting_meV": 0, "conduction_spin_splitting_coefficient_α_eV_Å": 0}, "structure": {"cell": {"a": 8.594, "b": 9.775, "c": 10.09, "alpha": 112.06, "beta": 92.5, "gamma": 111.13}, "sites": [["C", "2i", 0.0209, 0.0344, 0.2889], ["C", "2i", 0.1246, 0.929, 0.7149], ["C", "2i", 0.1273, 0.3689, 1.0042], ["C", "2i", 0.1417, 0.4126, 0.6688], ["C", "2i", 0.1691, 0.8912, 0.8275], ["C", "2i", 0.1849, 0.3835, 0.7893], ["C", "2i", 0.2185, 0.9272, 0.605], ["C", "2i", 0.2391, 0.4046, 0.5646], ["C", "2i", 0.2618, 0.3269, 0.0254], ["C", "2i", 0.3076, 0.8493, 0.8303], ["C", "2i", 0.3284, 0.3448, 0.8], ["C", "2i", 0.3482, 0.807, 0.9465], ["C", "2i", 0.3588, 0.8885, 0.6104], ["C", "2i", 0.3653, 0.3136, 0.9229], ["C", "2i", 0.3807, 0.3665, 0.573], ["C", "2i", 0.4034, 0.8504, 0.7212], ["C", "2i", 0.4245, 0.338, 0.6896], ["H", "2i", 0.0325, 0.4418, 0.6612], ["H", "2i", 0.0472, 0.3815, 0.0847], ["H", "2i", 0.095, 0.8935, 0.912], ["H", "2i", 0.1347, 0.6749, 0.1843], ["H", "2i", 0.1819, 0.9556, 0.5178], ["H", "2i", 0.2496, 0.8525, 0.274], ["H", "2i", 0.287, 0.3063, 0.1206], ["H", "2i", 0.2695, 0.8125, 0.0288], ["H", "2i", 0.4315, 0.8854, 0.525], ["H", "2i", 0.4543, 0.3603, 0.4885], ["H", "2i", 0.4214, 0.7332, 0.1362], ["H", "2i", 0.464, 0.6886, 0.3046], ["H", "2i", 0.5131, 0.8211, 0.7256], ["O", "2i", 0.2533, 0.7469, 0.2404], ["N", "2i", 0.086, 0.396, 0.8912], ["N", "2i", 0.1415, 0.0081, 0.2929], ["N", "2i", 0.4732, 0.7648, 0.9514], ["N", "2i", 0.4977, 0.2714, 0.9364], ["Cl", "2i", 0.1897, 0.4453, 0.4183]], "relaxed_in": "r²SCAN+rVV10", "starting_structure": "a measured one from the Crystallography Open Database"}, "ground_state": {"method": "r²SCAN+rVV10", "program": "dft", "energy_above_hull_meV_per_atom": 275, "magnetic_order": "none"}, "notes_on_the_results": {"notes": ["Without the coupling, neither edge is a threefold level that lies clear of the other bands, so no split-off energy is given."]}, "run_times": {"this_property": ["r²SCAN single point, 2 runs (72 atoms): 12 s (18 k-points) and 41 s (64 k-points) on 16 vCPUs (Intel Xeon).", "r²SCAN single point with band energies, 3 runs (72 atoms, 18 k-points): from 33 s (bands at 30 k-points) to 65 s (bands at 68 k-points) on 16 vCPUs (Intel Xeon), summing to 2.5 min.", "r²SCAN+SOC single point with band energies (72 atoms, 18 k-points, with a search for the band edges over many further k-points): 33 s on 16 vCPUs (Intel Xeon).", "Together these used 63 vCPU-minutes."]}}